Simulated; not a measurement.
{"formula": "Rb5PSe4F2", "space_group": "Amm2", "property": "refractive index and optical absorption", "method": {"name": "r²SCAN+rVV10 by independent particles, moved to HSE06's gap, without excitons, local fields, phonons or spin–orbit coupling", "program": "dft", "known_error": "In our tests on 54 crystals with direct gaps over 1.2 eV, it missed the refractive index measured below the gap by 3% on average, while Abbe numbers were about a quarter too high, and absorption near the edge was often only half the measured."}, "notes": ["The onsets share the error of HSE06's gap. In our tests on 150 semiconductors to which it gave 1 to 4 eV, HSE06 missed the measured gap by 0.3 eV on average, and was up to about 1 eV too narrow in ionic ones.", "Coordinates of k are in the reciprocal axes of the conventional cell.", "The remaining notes are on the crystal's structure and ground state.", "The gap in r²SCAN+rVV10 is typically 20 to 30% too narrow, by our tests."], "values": {"refractive_index_at_long_wavelengths": 1.81, "electronic_permittivity": 3.29, "refractive_index_at_589_nm": 1.88, "refractive_index_at_589_nm_by_polarisation": {"along a": 1.89, "along b": 1.86, "along c": 1.88}, "birefringence_at_long_wavelengths": 0.017, "birefringence_at_589_nm": 0.021, "abbe_number": null, "onset_of_direct_absorption_at_1_per_μm_eV": 3.1, "onset_above_band_gap_eV": 0.4, "onset_of_direct_absorption_at_10_per_μm_eV": 4.0, "direct_absorption_at_589_nm_per_μm": 0, "efficiency_of_an_ideal_solar_cell_0.5_μm_thick_by_direct_absorption_percent": 3.4}, "structure": {"cell": {"a": 8.61, "b": 12.197, "c": 7.489}, "sites": [["Rb", "2a", 0, 0, 0], ["Rb", "8f", 0.2197, 0.2082, 0.3689], ["P", "2b", 0.5, 0, 0.8724], ["Se", "4c", 0.2901, 0, 0.7003], ["Se", "4e", 0.5, 0.1435, 0.0509], ["F", "4d", 0, 0.2085, 0.1058]], "relaxed_in": "r²SCAN+rVV10", "starting_structure": "a calculated one from the Alexandria database"}, "ground_state": {"method": "r²SCAN+rVV10", "program": "dft", "energy_above_hull_meV_per_atom": 84, "magnetic_order": "none"}, "notes_on_the_results": {"notes": ["Every transition is moved up by 0.71 eV, which makes the least direct gap 2.71 eV, as in HSE06. That is also its band gap.", "The transition across r²SCAN+rVV10's least direct gap, at the zone-boundary point k = (0, 1, 0), is forbidden or nearly so: its Kane energy 2|p|²/m is under 0.01 eV. The first transition at that point whose mean Kane energy is 1 eV or more lies 2.40 eV higher.", "Direct absorption that is under 1 per μm, but can still matter in a thick piece, begins at the least direct gap of 2.71 eV.", "Some polarisation reaches 1 per μm at 3.08 eV, and at 3.18 eV all of them do, a spread of 0.10 eV. By axis, it is first reached at 3.10 eV along a, 3.18 eV along b and 3.08 eV along c.", "Up to 10 eV, the mean ε₂, smoothed by 0.1 eV, has 6 peaks, of which the lowest in energy and the most prominent are 1.5 at 4.3 eV, 3.3 at 5.9 eV, 5.4 at 7.3 eV and 4.0 at 9.1 eV.", "The mean index rises by 0.0552 from 656 to 486 nm, for an Abbe number of 15.9, which doesn't count, since the crystal absorbs at or near those wavelengths.", "Sunlight (AM1.5G) offers 3.9 mA/cm² above the band gap of 2.71 eV, of which a film 500 nm thick on a mirror, with no reflection at its front, absorbs 1.6. With only the radiative loss of a perfect absorber with that gap, a film's efficiency would be 3.4%."]}, "run_times": {"this_property": ["HSE06 single point with band energies (12 atoms, 36 k-points, bands at 3 k-points): 32 s on 16 vCPUs (Intel Xeon).", "r²SCAN+rVV10 single point with independent-particle optics (12 atoms, 48 k-points, 132 bands, k·p interpolation between the k-points): 1.7 min on 4 vCPUs (Intel Xeon).", "r²SCAN+rVV10 single point with independent-particle optics (12 atoms, 48 k-points, 1 k-point for the optics, 24 empty bands): 54 s on 4 vCPUs (Intel Xeon).", "Together these used 19 vCPU-minutes."]}}